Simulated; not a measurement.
{"formula": "BaLa2In2S7", "space_group": "Pbam", "property": "a U for most anions' p and metals' d shells, and the gap", "method": {"name": "ACBN0, starting from the crystal as relaxed in r²SCAN", "program": "Octopus 16.4; Quantum ESPRESSO 7.5", "run_in": "PBEsol+U by ACBN0", "as_run": ["Octopus calculated a U, less its J, for each shell below, from its own orbitals and occupations by ACBN0, self-consistently in PBEsol, without spin or spin–orbit coupling and with no atom moved."], "by_quantity": ["band gap: PBEsol with ACBN0's U's"], "in_general": "ACBN0 gives most anions' p shells and most metals' filled or filling d shells a U, from their Hartree–Fock energy, self-consistently in PBEsol without spin–orbit coupling. Its orbitals aren't orthogonalised, which can change gaps by 1 eV. A magnet starts from its ground state's order, and its orbitals' states aren't searched. On 67 crystals, four magnetic, our tests missed measured gaps by 0.5 eV on average, and by up to 2.4. Octopus calculates the U's and the bands, and Quantum ESPRESSO checks the gap with the same U's. Our own scripts read the gaps from them."}, "notes": ["Octopus calculated a U, less its J, for each shell below, from its own orbitals and occupations by ACBN0, self-consistently in PBEsol, without spin or spin–orbit coupling and with no atom moved.", "The band edges were sought on the k-mesh, and at the ground state's own edges and nearest valleys."], "structure": {"cell": {"a": 11.678, "b": 12.505, "c": 4.09}, "sites": [["Ba", "2a", 0, 0, 0], ["La", "4g", 0.1195, 0.3551, 0], ["In", "4h", 0.2087, 0.6212, 0.5], ["S", "2d", 0, 0.5, 0.5], ["S", "4g", 0.1402, 0.7141, 0], ["S", "4h", 0.0861, 0.1944, 0.5], ["S", "4h", 0.2136, 0.9373, 0.5]], "relaxed_in": "r²SCAN", "starting_structure": "a calculated one from the Open Quantum Materials Database"}, "values": {"band_gap_by_ACBN0_in_eV": 2.22, "mean_U_of_the_most_electronegative_anion's_p_shell_by_ACBN0_in_eV": 4.7}, "notes_on_the_results": {"notes": ["Hubbard U: In 4d 15.95, S1 3p 4.83, S2 3p 5.09, S3 3p 4.44 and S4 3p 4.61 eV. No other shell gets one. A state counts towards a U by its share on that shell, so the U is smaller, often by half, where the shell's band mixes with another.", "Band gap: those U's give 2.22 eV (Quantum ESPRESSO, which checks it, gives 2.24 eV). It is direct. In plain PBEsol, on the same structure, the gap is 1.25 eV."]}, "run_times": {"this_calculation": ["Octopus, PBEsol ACBN0 self-consistent DFT+U ground state with a second run without U (24 atoms, 16 k-points, 24×70×74 real-space grid): 74 min on 16 vCPUs (AMD EPYC)."]}}